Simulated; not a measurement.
{"formula": "ErCrO4", "space_group": "I4_122", "property": "orbital make-up of the electronic states", "method": {"name": "r²SCAN+U (U = 1 eV on Cr), with Löwdin's projections of the states", "program": "our DFT code", "known_error": "In our tests on eleven compounds of Cr to Ni, VASP's U, which acts on other orbitals than our DFT code's, gave the d states 1 to 9 points more of the valence edge, in one made the lowest empty state another band's, and moved the d states' centre up by up to 0.4 eV and the anion's p down by up to 0.6 in the five where those were compared, while another choice of orbitals often changes a share by 10 to 60% of itself."}, "notes": ["Our DFT code projects the states on free atoms' orbitals, made orthogonal by Löwdin's method, and our own script averages over energy, so counts and shares are approximate.", "A shell's centre is the mean energy of the middle 80% of its filled states, over all its element's atoms, and its marks are the means around their 10% and 90% points. Its count includes its share of the bonds, so a formally empty shell has one too.", "What a shell has below the lowest energy that is counted, as in the 2s bands of N, O and F, is left out, so its count can be short.", "Energies are from the valence-band top, and states are counted down to −12 eV. A shell may have gaps between its marks, so its centre is a mean and needn't be a level. Weight in a distant band can pull a mark far out, and the centre too.", "The U lowers the filled states of the shell that it acts on and raises the empty ones, so these figures depend on its size.", "The shares of the highest filled and the lowest empty state are means over any states that are degenerate with them. Those within 0.3 eV can differ, since a flatter band nearby can outweigh that state.", "The rest of the states lies in shells that aren't named, such as most elements' outer s, or in no orbital, as between the atoms. Most metals' empty p shells aren't projected on, so their neighbours' counts and shares take in part of that weight.", "The d shell of Er is wide enough to take in part of the neighbours' states, so its weight in the filled states can be too high.", "The remaining notes are on the crystal's structure and ground state.", "Er is calculated as trivalent, with its 4f electrons held in the core, so their moment and levels are left out. Its PAW file is pslibrary's, regenerated with an added f projector that was set by agreement with VASP.", "r²SCAN+U can choose the wrong magnetic order, or give one to a crystal that really has none.", "With a U, an order of the d orbitals can distort a crystal far more than it really does."], "caution": "The crystal's structure or ground state is in some doubt; see the notes after the results.", "values": {"filled_shells": {"Er 5d": {"electrons_per_atom": 1.1, "centre_eV": -4.7, "lower_mark_eV": -6.1, "upper_mark_eV": -2.8}, "Cr 3d": {"electrons_per_atom": 3.9, "centre_eV": -4.98, "lower_mark_eV": -6.2, "upper_mark_eV": -1.2}, "O 2p": {"electrons_per_atom": 4.8, "centre_eV": -4.09, "lower_mark_eV": -6.0, "upper_mark_eV": -2.4}}, "shares_within_0.3_eV_of_the_valence_band_top_percent": {"Cr 3d": 48, "O 2p": 44, "Er 5d": 3, "the rest": 5}, "shares_within_0.3_eV_of_the_conduction_band_bottom_percent": {"Cr 3d": 55, "O 2p": 36, "Er 5d": 5, "the rest": 4}, "shares_of_the_highest_filled_state_percent": {"O 2p": 49, "Cr 3d": 45, "Er 5d": 2, "the rest": 4}, "shares_of_the_lowest_empty_state_percent": {"Cr 3d": 57, "O 2p": 32, "Er 5d": 8, "the rest": 3}, "other_spins_edge_below_the_valence_band_top_eV": 2.08, "other_spins_edge_above_the_conduction_band_bottom_eV": 0.66, "top_and_bottom_have_opposite_spins": false}, "structure": {"cell": {"a": 7.046, "c": 6.193}, "sites": [["Er", "4a", 0, 0, 0], ["Cr", "4b", 0, 0, 0.5], ["O", "16g", 0.0048, 0.6841, 0.9256]], "relaxed_in": "r²SCAN+U (U = 1 eV on Cr)", "starting_structure": "a measured one from the Crystallography Open Database"}, "ground_state": {"method": "r²SCAN+U", "program": "our DFT code", "energy_above_hull_meV_per_atom": 0, "magnetic_order_without_4f_moments": "ferromagnetic"}, "notes_on_the_results": {"notes": ["The remaining notes are on the crystal's structure and ground state.", "The crystal's structure is within 0.1 Å of space group I4_1/amd.", "The crystal's relaxation began in space group I4_1/amd with 12 atoms in the primitive cell, and didn't keep that symmetry.", "The electrons with a U may settle in several states, and this is the lowest that a search found in this cell.", "In our tests on oxides of tetravalent or pentavalent Cr, so narrow a gap in r²SCAN with a U was typically a quarter of HSE06's. So it may be several times too narrow, though the only one that we could set against measurement was too wide."]}, "run_times": {"this_property": ["Our DFT code, r²SCAN+U single point with density of states (12 atoms, 7×7×7 k-mesh, 12×12×12 k-mesh for the density of states, spin-polarised): 45 s on 16 vCPUs (AMD EPYC)."]}}